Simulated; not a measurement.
{"fragment": "PF3", "formula": "PF3", "face": "hexagonal MoSi₂(10-11)", "about": "Part of a network of reactions for the thermal atomic layer deposition of MoSi2 on itself. The slab was cut from the crystal at rev-vdW-DF2's lattice (a = 4.612, c = 6.600 Å), and is 6.8 Å thick, with its lowest 45% of atoms held and Si outermost. In rev-vdW-DF2 it had the lowest surface energy, by only 0.7%, of 24 endings of 6 low-index faces that aren't polar, each in its smallest cell, at chemical potentials midway between those of the film's equilibria with its two neighbouring solids. In rev-vdW-DF2's tests of this slab with Cl, CO and an adatom, a finer k-mesh than the energies' moved an energy of adsorption by up to 0.02 eV (1.5%), a wider cell (where the site was the same) by 0.02 eV (1.3%), and more held layers by 0.03 eV (2.0%), where the percentages are of those energies' mean size. The solid MoSi2 of a cycle's reactions is the usual form, against which this one's static energy is +0.028 eV an atom in rev-vdW-DF2. The film is taken to be this form of the crystal, though it may grow in another, or be amorphous.", "method": "Plane-wave PAW DFT. rev-vdW-DF2 made the structures and vibrations, from starts that learned potentials proposed, and r²SCAN+rVV10, optB88-vdW and RPBE are single points on those structures. optB88-vdW is close kin to rev-vdW-DF2, so their agreement shows little, and RPBE has no dispersion, so it binds large fragments too weakly. A star marks what is adsorbed. Each fragment is alone in its cell on a clean face, where a film that grows is crowded and rough. Energies are electronic, with no zero-point energy unless they say so. The slab is Mo18Si42, with its lowest 27 atoms held, in a cell of 1.07 nm² by 22.5 Å, with a dipole correction. Its k-mesh is 2×2 shifted for structures and 3×3 for energies, which are extrapolated from a Gaussian smearing of 0.2 eV. Each energy had a search for lower electronic states. rev-vdW-DF2's also tested for a magnet, and the other methods have spin only where it found one. Free molecules and solids were relaxed in rev-vdW-DF2 too, in cells and meshes of their own, and each method has one cutoff for them and the slab. Atoms count as bonded within 1.22 times the sum of their covalent radii plus 0.1 Å, and hollows of different stacking aren't told apart. Wavenumbers are with the slab held still, so by the reduced mass the stretch of a bond to one of its atoms is too low, by up to about half where that atom is much the lighter.", "search": "The learned potential PET-MAD relaxed 112 starts, which were made by docking it at random sites. It then tried 64 changes to the lowest. Another learned potential relaxed 144 more starts. DFT relaxed 2 of the proposed structures.", "known_errors": ["Against 9 binding energies of H, O and small molecules on Ru, Rh and Ir, derived from measurements, the mean absolute error was 0.33 eV (29% of the mean size) in rev-vdW-DF2, 0.49 (43%) in r²SCAN+rVV10, 0.33 (29%) in optB88-vdW and 0.29 (25%) in RPBE. In rev-vdW-DF2, all of them were too strong. RPBE's error is mostly that of NH₃ and two alkanes, which it binds too weakly or not at all. In rev-vdW-DF2, 7 differences between them of over 0.2 eV (0.61 on average) were 25% off, and 100% had the right sign. So rev-vdW-DF2 missed our pass mark (0.2 eV and 25%, with differences under 50% off and 85% right in sign). Trends between faces are barely tested. No measured case had a halogen, a precursor or a large ligand, or was on Mo or a compound.", "A random 75 early fragments were searched again, about three times as hard and from another seed. In rev-vdW-DF2 that found a state over 0.1 eV lower (3% of a mean formation energy) in 6 of them, by at most 0.8 eV. The larger ones among them had had about 50 to 65 starts on PET-MAD, where later ones have 112."], "first_starts_that_became_something_else_on_PET-MAD": {"PF2* + F*": 33, "PF* + 2 F*": 6}, "adsorption_energy_eV": {"reaction": "PF3(g) → PF3*", "rev-vdW-DF2": -1.07, "r²SCAN+rVV10": -1.36, "optB88-vdW": -1.04, "RPBE": -0.39, "range": "0.97 eV, 101% of their mean size (0.32 eV without RPBE)", "signs": "agree"}, "formation_energy_eV": {"reaction": "3 HF(g) + PH3(g) → PF3* + 3 H2(g)", "rev-vdW-DF2": -2.47, "r²SCAN+rVV10": -2.76, "optB88-vdW": -2.58, "RPBE": -1.41, "range": "1.35 eV, 59% of their mean size (0.29 eV without RPBE)", "signs": "agree"}, "desorption": {"about": "Whole, by detailed balance with an ideal gas, assuming that every collision sticks with no barrier, on 15 sites a nm². It may react sooner. The adsorbate's atoms vibrate harmonically on a rigid slab, with imaginary modes and those under 50 cm⁻¹ raised to that, which understates the entropy of what is loosely bound.", "°C": [200, 300, 400], "rev-vdW-DF2_zero_point_change_on_adsorbing_eV": 0.05, "free_energy_of_adsorption_at_10_Pa_eV": {"rev-vdW-DF2": [0.23, 0.49, 0.74], "r²SCAN+rVV10": [-0.06, 0.2, 0.45], "optB88-vdW": [0.27, 0.52, 0.78]}, "log10_rate_constant_per_s": {"rev-vdW-DF2": [6.4, 8.2, 9.4], "r²SCAN+rVV10": [3.3, 5.7, 7.3], "optB88-vdW": [6.8, 8.5, 9.7], "range": [3.5, 2.8, 2.4]}, "unbound_at_this_structure_or_too_weakly_bound_for_a_rate_in": ["RPBE"]}, "in_rev-vdW-DF2": {"bonded": "P to 1 Mo", "bonds_to_the_slab_Å": {"P2–Mo(s)": [2.37]}, "own_bonds_Å": {"F1–P2": 1.59, "P2–F3": 1.6, "P2–F4": 1.58}, "bader_charge_e": -0.3, "bader_charges_e": {"F1": -0.81, "P2": 2.11, "F3": -0.81, "F4": -0.8}, "work_function_eV": {"clean": 5.07, "with_it": 5.24}, "d_band_centre_of_the_bonded_atoms_when_clean_eV": -0.1, "largest_move_of_a_slab_atom_Å": 0.25, "wavenumbers_cm-1": "56 69 75 185 206 206 338 368 484 746 776 805", "poses_and_their_eV_above_it_on_the_structures_mesh": [["P to 1 Mo", 0.0], ["P to 1 Mo and 1 Si", 0.66]], "structure_Å": "F1 0.00 0.00 1.93; P2 0.06 1.46 1.29; F3 1.40 1.86 2.08; F4 -0.93 2.18 2.30; Mo(s) -0.06 1.79 -1.06"}, "run_times": ["a search for a fragment's poses with the learned potential PET-MAD (64 atoms): 472 s on 16 vCPUs (AMD EPYC).", "relaxations with a learned potential, and not DFT (64 atoms): 20 s on one shared H100.", "rev-vdW-DF2 relaxation of a slab, 3 runs (60 to 64 atoms): 35 to 175 s each on 16 vCPUs (Intel Xeon).", "rev-vdW-DF2 single point on a slab, with a search for lower electronic states, 3 runs (60 to 64 atoms): 17 to 209 s each on 16 vCPUs (AMD EPYC, Intel Xeon).", "r²SCAN+rVV10 single point on a slab, with a search for lower electronic states, 2 runs (60 to 64 atoms): 61 to 175 s each on 16 vCPUs (AMD EPYC, Intel Xeon).", "optB88-vdW single point on a slab, with a search for lower electronic states, 2 runs (60 to 64 atoms): 40 to 101 s each on 16 vCPUs (Intel Xeon).", "RPBE single point on a slab, with a search for lower electronic states, 2 runs (60 to 64 atoms): 21 to 34 s each on 16 vCPUs (Intel Xeon).", "rev-vdW-DF2 force constants of an adsorbate by finite differences in the DFT code (64 atoms): 162 s on 16 vCPUs (AMD EPYC)."]}